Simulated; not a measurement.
{"formula": "Nb6CuGa", "space_group": "Pm-3", "property": "relaxed structure and formation energy", "method": {"name": "r²SCAN", "program": "dft", "known_error": "On alloys and other crystals with few anions or none in our tests, it missed measured formation enthalpies by 0.05 eV per atom and volumes by 1.5% on average. Its competing phases and elements may have used any of our builds. Put on one zero, their energies agreed within 0.13 meV per atom in nine of ten, but about one magnetic run in fifty ended in another state."}, "notes": ["A learned potential took the relaxation's first steps, and DFT finished it. No distortion of lower symmetry was looked for, except any that an order of spins or orbitals brings, so the crystal may be unstable against one.", "The hull is built from a list of measured and predicted phases of these elements, in the same method. Most of those were relaxed by a learned potential and then loosely by DFT, which in a few left the potential's cell as it was.", "In our tests the cohesive energies of 22 transition metals missed by 0.4 eV per atom on average, and a compound carries its elements' errors in proportion.", "The states at the Fermi level are averaged over about 0.1 eV.", "The formation energy is relative to bcc Nb, fcc Cu and α-Ga.", "Our list of phases has no other structure of this formula, so none was compared."], "values": {"formation_energy_eV_per_atom": -0.073, "energy_above_hull_meV_per_atom": 71, "cohesive_energy_eV_per_atom": 5.74, "band_gap_eV": 0.0, "states_at_fermi_level_per_eV_per_atom": 1.25, "unenhanced_sommerfeld_coefficient_mJ_per_K2_per_mol_of_atoms": 2.95, "density_g_per_cm3": 8.48, "volume_Å3_per_atom": 16.9, "magnetic_order": "none", "dimensions_of_bonding": 3, "is_polar": false, "nearest_neighbours_Å": {"Nb–Nb": 2.53, "Nb–Cu": 2.86, "Nb–Ga": 2.88}, "neighbours": {"Nb": "10 Nb (1 at 2.53, 1 at 2.60 and 8 at 3.14 Å), 2 Cu at 2.86 Å and 2 Ga at 2.88 Å", "Cu": "12 Nb at 2.86 Å [icosahedron]", "Ga": "12 Nb at 2.88 Å [icosahedron]"}, "lowest_mixture_of_other_formulas": [{"formula": "Nb", "share_of_atoms": 0.5}, {"formula": "Nb3Ga2", "space_group": "P4/mbm", "share_of_atoms": 0.312, "formation_energy_eV_per_atom": -0.449, "structure_is_from": "the Materials Project"}, {"formula": "NbCu2", "space_group": "P6/mmm", "share_of_atoms": 0.188, "formation_energy_eV_per_atom": -0.02, "structure_is_by_analogy": true}], "energy_above_that_mixture_meV_per_atom": 71}, "structure": {"cell": {"a": 5.132}, "sites": [["Nb", "6f", 0.2462, 0, 0.5], ["Cu", "1a", 0, 0, 0], ["Ga", "1b", 0.5, 0.5, 0.5]], "relaxed_in": "r²SCAN", "before_relaxation": {"source": "a calculated one from the Alexandria database", "space_group": "Pm-3", "cell": {"a": 5.171}, "sites": [["Nb", "6f", 0.2477, 0, 0.5], ["Cu", "1a", 0, 0, 0], ["Ga", "1b", 0.5, 0.5, 0.5]]}}, "notes_on_the_results": {"notes": ["No lower state came from starting with parallel or opposed spins. The first, coarse run had moments, which died in the relaxation."]}, "run_times": {"relaxation_and_ground_state": ["The learned potential PET-MAD, first guess at the structure, which DFT may not use (8 atoms): 14 s on 4 vCPUs (AMD EPYC).", "r²SCAN single point, 9 runs (8 atoms): from 5 s (250 k-points, light settings) to 22 s (250 k-points, spin-polarised, light settings) on 4 vCPUs (AMD EPYC), summing to 93 s.", "r²SCAN single point, 3 runs (16 atoms, spin-polarised, light settings): from 8 s (5×5×5 k-mesh) to 17 s (128 k-points) on 16 vCPUs (AMD EPYC), summing to 34 s.", "r²SCAN relaxation, 2 runs (8 atoms, 250 k-points, spin-polarised, 5 steps): 7 to 9 s each on 16 vCPUs (AMD EPYC).", "r²SCAN single point with band energies (8 atoms, 432 k-points, bands at 100 k-points): 11 s on 4 vCPUs (AMD EPYC).", "Together these used 21 vCPU-minutes."]}}